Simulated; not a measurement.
{"formula": "BaReH9", "space_group": "P6_3/mmc", "property": "Seebeck coefficient against doping and temperature", "of": {"carriers": "holes"}, "method": {"name": "Boltzmann equation at a constant relaxation time, on HSE06's bands with spin–orbit coupling, as our own script fitted them to its levels and r²SCAN's", "program": "The DFT code and BoltzTraP2 26.3.1", "known_error": "In our only tests with gaps over 1 eV in r²SCAN, on three oxides and TiCoSb, whose gaps reach 2.2 eV, it fell short of all 14 measured coefficients, typically by a third. Our checks add no k-points between the lines that a note describes, so a value can occasionally be off by several times what they show, above all where many bands cross near an edge, as in a supercell."}, "notes": ["Each mass is that of one parabolic band with as many holes and the same conductivity or Seebeck coefficient.", "The values without an axis are for grains of all orientations side by side.", "While one sign of carrier conducts, the coefficient depends on how the relaxation time changes with energy, and not on its length. The second set of values has scattering in proportion to the density of states, which in doped crystals missed measurements by more, nearly always falling short, and sometimes had the wrong sign.", "Doping only moves the Fermi level in the static crystal's bands, which is crude at 10²¹ per cm³. Phonon drag and polarons are left out, and whether the crystal can be so doped or so heated isn't calculated.", "The remaining notes are on the crystal's structure and ground state.", "The gap in r²SCAN is typically 20 to 30% too narrow, by our tests.", "With spin–orbit coupling a gap in r²SCAN is usually too narrow, so it needn't be nearer the real one than the gap without."], "structure": {"cell": {"a": 5.202, "c": 9.664}, "sites": [["Ba", "2a", 0, 0, 0], ["Re", "2c", "1/3", "2/3", 0.25], ["H", "6h", 0.1493, 0.2986, 0.25], ["H", "12k", 0.4672, 0.9344, 0.1262]], "relaxed_in": "r²SCAN", "starting_structure": "a calculated one from the Materials Project"}, "values": {"net_doping_per_cm3": [1e+18, 1e+19, 1e+20, 1e+21], "seebeck_coefficient_microvolt_per_K": {"300 K": [451, 258, 104, 51], "600 K": [569, 373, 197, 92], "900 K": [652, 455, 268, 126]}, "seebeck_coefficient_with_scattering_by_density_of_states_microvolt_per_K": {"300 K": [389, 197, null, null], "600 K": [484, 288, 109, null], "900 K": [551, 354, 165, 28]}, "seebeck_coefficient_by_axis_microvolt_per_K": {"a": {"300 K": [446, 253, 98, 48], "600 K": [558, 363, 186, 88], "900 K": [641, 444, 258, 121]}, "c": {"300 K": [null, null, null, null], "600 K": [587, 391, 214, null], "900 K": [669, 472, 283, null]}}, "conductivity_over_relaxation_time_1e18_per_ohm_m_s": {"300 K": [0.034, 0.33, 2.7, null], "600 K": [0.026, 0.26, 2.3, 16], "900 K": [0.02, 0.2, 1.9, 14]}, "conductivity_over_relaxation_time_by_axis_1e18_per_ohm_m_s": {"a": {"300 K": [0.034, 0.33, 2.6, 14], "600 K": [0.025, 0.25, 2.1, 13], "900 K": [0.019, 0.18, 1.7, 12]}, "c": {"300 K": [null, null, 2.9, null], "600 K": [0.028, 0.28, 2.6, null], "900 K": [0.024, 0.24, 2.3, null]}}, "fermi_level_below_the_valence_band_top_eV": {"300 K": [-0.07, -0.01, 0.09, 0.29], "600 K": [-0.21, -0.09, 0.05, 0.27], "900 K": [-0.38, -0.2, -0.01, 0.23]}, "conductivity_mass_in_electron_masses": {"300 K": [0.84, 0.86, 1.0, null], "600 K": [1.1, 1.1, 1.2, 1.8], "900 K": [1.4, 1.4, 1.5, 2.0]}, "seebeck_mass_in_electron_masses": {"300 K": [0.72, 0.73, 0.81, 1.7], "600 K": [0.9, 0.91, 1.0, 1.6], "900 K": [1.1, 1.1, 1.2, 1.6]}, "highest_power_factor_over_relaxation_time_1e10_W_per_m_K2_s": {"300 K": null, "600 K": 13, "900 K": 22}, "doping_at_that_power_factor_per_cm3": {"300 K": null, "600 K": 1e+21, "900 K": 9e+20}, "seebeck_coefficient_at_that_power_factor_microvolt_per_K": {"300 K": null, "600 K": 93, "900 K": 132}, "with_a_coefficient_of_at_least_100_microvolt_per_K": {"highest_power_factor_over_relaxation_time_1e10_W_per_m_K2_s": {"300 K": null, "600 K": null}, "doping_at_that_power_factor_per_cm3": {"300 K": null, "600 K": null}, "seebeck_coefficient_at_that_power_factor_microvolt_per_K": {"300 K": null, "600 K": null}}, "gap_of_these_bands_eV": 4.75}, "ground_state": {"method": "r²SCAN", "program": "dft", "energy_above_hull_meV_per_atom": 0, "magnetic_order": "none"}, "notes_on_the_results": {"notes": ["The bands are r²SCAN's, corrected by a fit to HSE06's own levels at 44 k-points. Near the edges the fit misses a point that is left out of it by about 1 meV, on average.", "The bands have a gap of 4.75 eV, against a gap of 4.07 eV in r²SCAN with spin–orbit coupling.", "Within 0.3 eV of their top, the valence bands have maxima at Γ (one valley) and at Γ (one valley, 0.21 eV lower).", "The sums count the calculated bands' states within 1.2 eV of the band edges, with BoltzTraP2's limit on the Fermi function's argument (fd._FD_XMAX) set to 60. For the second set, our script finds the mean squared velocity at each energy in bins of 0.005 meV, on up to eight randomly shifted k-meshes.", "BoltzTraP2 interpolated the bands from 144 k-points that symmetry leaves distinct, and misses further points near the edges by about 1 meV. The crystal's lattice planes lie up to 9.7 Å apart, so each k-point near a band edge was put on a line of 16 across the zone, at right angles to those planes. As a check, the sums were repeated with lines of half as many, and with a Fourier series that is smoother from one line to the next, each time with other random shifts. That changes the given tables of Seebeck coefficients and conductivities by 5% or less, with a coefficient's size taken as at least 86 μV/K and at most 500. Any that it changes by over 5%, or doesn't give, is null, as is an axis's coefficient wherever its conductivity is. So is any mass or power factor that rests on one, or itself changes by over 10%, or whose best doping isn't settled.", "The highest power factor is sought among the dopings of 10¹⁷ to 10²¹ per cm³ that give the coefficient the carriers' own sign, and leave the Fermi level within 0.5 eV of the gap. At 600 K its coefficient is under 100 μV/K in size, so the carriers' own conduction of heat would leave a poor thermoelectric."]}, "run_times": {"this_property": ["r²SCAN+SOC single point with band energies, 4 runs (22 atoms, 75 k-points): from 6 s (bands at 5 k-points) to 13 s (bands at 49 k-points) on 16 vCPUs (AMD EPYC), summing to 37 s.", "Gaussian-process model of a hybrid's correction to the bands, 3 runs: 1 s each on 4 vCPUs (Intel Xeon), summing to 3 s.", "HSE06+SOC single point with band energies, 2 runs (22 atoms, 32 k-points, light settings): 1.8 min (bands at 16 k-points) and 2.0 min (bands at 20 k-points) on 16 vCPUs (AMD EPYC).", "r²SCAN+SOC single point with band energies (22 atoms, 75 k-points, bands at 92 k-points): 22 s on 16 vCPUs (Intel Xeon).", "BoltzTraP2, band interpolation and Boltzmann transport, 3 runs (22 atoms, 8 bands): from 13 s to 27 s (both of those: 144 irreducible k-points) on 4 vCPUs, summing to 62 s.", "BoltzTraP2, band interpolation and search for valleys (22 atoms, 8 bands, 58 irreducible k-points): 3 s on 4 vCPUs (AMD EPYC).", "Together these used 81 vCPU-minutes."]}}